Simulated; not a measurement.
{"formula": "NaCSO3Cl3·H2O", "space_group": "P2_1/c", "property": "effective masses", "method": {"name": "r²SCAN+rVV10 without spin–orbit coupling or phonons, as the bare bands' conductivity masses, averaged over each edge's carriers at 300 K", "program": "The DFT code and BoltzTraP2 26.3.1"}, "notes": ["The layers lie in the bc plane.", "A carrier's mass is the harmonic mean over directions.", "The distance to the next band is the least at one k-point, among the states within 0.1 eV of the edge.", "A density-of-states mass gives the effective density of states at 300 K, and can lie under the conductivity mass where a band isn't parabolic.", "Coordinates of k are in the reciprocal axes of the conventional cell.", "The remaining notes are on the crystal's structure and ground state.", "The gap in r²SCAN+rVV10 is typically 20 to 30% too narrow, by our tests."], "caution": "Some of these results are doubtful; see the notes after them.", "values": {"electron_mass_mₑ": 5.9, "electron_masses_by_direction_mₑ": {"along c": 3.4, "along b": 5.2, "normal to the bc plane": 38}, "electron_mass_within_layers_mₑ": 4.2, "electron_density_of_states_mass_mₑ": 8.6, "effective_density_of_conduction_states_at_300_K_per_cm3": 6.3e+20, "conduction_bottom_at": "near k = (0.49, 0.32, 0.01)", "distance_to_the_next_conduction_band_eV": 0.0, "hole_mass_mₑ": 22, "hole_masses_by_direction_mₑ": {"along b": 13, "along c": 26, "normal to the bc plane": 49}, "hole_mass_within_layers_mₑ": 18, "hole_density_of_states_mass_mₑ": 14, "effective_density_of_valence_states_at_300_K_per_cm3": 1.3e+21, "valence_top_at": "zone-boundary point k = (0.5, 0, 0)", "distance_to_the_next_valence_band_eV": 0.0}, "structure": {"cell": {"a": 12.31, "b": 5.778, "c": 10.454, "beta": 105.18}, "sites": [["Na", "4e", 0.0964, 0.0478, 0.2242], ["H", "4e", 0.1275, -0.012, 0.8138], ["H", "4e", 0.1165, 0.1429, 0.9315], ["C", "4e", 0.3221, 0.583, 0.0573], ["S", "4e", 0.1732, 0.5446, 0.0639], ["Cl", "4e", 0.342, 0.0776, 0.4198], ["Cl", "4e", 0.3461, 0.62, 0.5354], ["Cl", "4e", 0.4119, 0.0203, 0.7062], ["O", "4e", 0.0825, 0.1096, 0.8384], ["O", "4e", 0.107, 0.6187, 0.9345], ["O", "4e", 0.1638, 0.6912, 0.1735], ["O", "4e", 0.166, 0.2025, 0.5894]], "relaxed_in": "r²SCAN+rVV10", "starting_structure": "a measured one from the Crystallography Open Database"}, "ground_state": {"method": "r²SCAN+rVV10", "program": "dft", "energy_above_hull_meV_per_atom": 138, "magnetic_order": "none"}, "notes_on_the_results": {"notes": ["HSE06 puts the valence top at Γ, so the holes' masses may differ from these.", "A check of the slopes at some points suggests that the interpolation makes the holes about 12% too heavy.", "The remaining notes are on the crystal's structure and ground state.", "Its volume ends 7% smaller than in the measured structure from which it began. The calculation leaves out thermal and zero-point expansion."], "on_the_method": {"known_error": "We have no test on bands as narrow as its electrons' and holes', whose masses depend strongly on the functional, and whose real carriers often hop as small polarons."}}, "run_times": {"this_property": ["r²SCAN+rVV10 single point with band energies, 6 runs (48 atoms, 18 k-points): from 9 s (bands at 2 k-points) to 1.9 min (bands at 320 k-points) on 16 vCPUs (AMD EPYC), summing to 6.1 min.", "BoltzTraP2, band interpolation and Boltzmann transport (48 atoms, 16 bands, 428 irreducible k-points): 4 s on 4 vCPUs (AMD EPYC).", "Together these used 98 vCPU-minutes."]}}